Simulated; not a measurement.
{"formula": "Na2IrO3", "space_group": "C2/m", "property": "plasma frequency and Fermi velocity", "method": {"name": "r²SCAN", "program": "The DFT code and BoltzTraP2 26.3.1", "known_error": "In our tests on 28 metals, its plasma frequencies missed the measured ones by 13% in the median and were mostly too high, most of all in the magnets Fe and FeSn, at 1.7 and 2.6 times the measured."}, "notes": ["These are the figures of the magnetic order that is given, and can change much with that order.", "The remaining notes are on the crystal's structure and ground state.", "Without a U, r²SCAN can turn an insulating oxide or halide with moments into a metal.", "The magnetic orders were compared without spin–orbit coupling, which is strong on Ir, and can change which is lowest.", "r²SCAN can give a metal moments that are too large, or that the real one lacks, and can choose the wrong order."], "caution": "Some of these results are doubtful; see the notes after them.", "values": {"plasma_frequency_eV": null, "rms_fermi_velocity_1e5_m_per_s": null, "resistivity_times_mean_free_path_1e-16_ohm_m2": null}, "structure": {"cell": {"a": 5.471, "b": 9.458, "c": 5.545, "beta": 109.6}, "sites": [["Na", "2a", 0, 0, 0], ["Na", "2d", 0, 0.5, 0.5], ["Na", "4g", 0, 0.3404, 0], ["Ir", "4h", 0, 0.167, 0.5], ["O", "4i", 0.2025, 0, 0.707], ["O", "8j", 0.2456, 0.1848, 0.2948]], "relaxed_in": "r²SCAN", "starting_structure": "a calculated one from the Materials Project"}, "measured": ["The measured band gap is about 0.34 eV, at 130 K, by photoemission with potassium doping, on a single crystal, taken here to be of the form with space group C2/m (Comin et al., arXiv:1204.4471, 2012).", "A measured gap includes the effects of vibrations and of spin–orbit coupling, which usually narrow it, and an optical one is lower again by the exciton's binding. Where the gap is indirect, a value that isn't said to be direct or indirect may be the lowest direct gap."], "ground_state": {"method": "r²SCAN", "program": "dft", "energy_above_hull_meV_per_atom": 8, "magnetic_order": "antiferromagnetic", "kind_of_order_is_decided_in_this_method": false}, "notes_on_the_results": {"notes": ["A gap has been measured in this crystal, though the bands that are used here have none. So it may really be no metal, and the results hold only for the calculated state.", "BoltzTraP2 interpolated the bands from 14840 irreducible k-points. The sums over the Fermi surface are at 300 K, without spin–orbit coupling. The plasma frequency is Drude's, unscreened. All electrons are taken to have one mean free path λ, which isn't calculated. Correlations that make electrons heavier are left out. The figures below failed a check, so they are only a guide, and aren't given as values.", "The plasma frequency is 0.46 eV along a, 0.44 along b and 0.02 normal to the ab plane, with a root mean square of 0.37. The root-mean-square velocity is 1.13 × 10⁵ m/s. On their own k-mesh, these sums have 0.046 states per eV and atom at the Fermi level.", "The resistivity times λ is 301 × 10⁻¹⁶ Ω m² along a, 324 along b and 52000 normal to the ab plane, with a harmonic mean of 466. A product of over 999 isn't given as a value, since it is only rough, and the k-mesh's noise can make it far too low.", "These figures aren't settled: between the two densest k-meshes that were used, the lowest, the middle and the highest plasma frequency differ by 0.01, 0.03 and 0.03 eV, and their root mean square by 7%.", "A plasma frequency under 0.2 eV may be mostly the k-mesh's noise.", "The remaining notes are on the crystal's structure and ground state.", "The magnetic order is undecided, since the lowest states are too close to rank with confidence.", "Spin–orbit coupling takes the ground state's density of states at the Fermi level from 0.11 to 0.24 per eV per atom."]}, "run_times": {"this_property": ["r²SCAN single point with band energies, 41 runs (24 atoms, 405 k-points, spin-polarised): from 34 s (bands at 95 k-points) to 2.4 min (bands at 674 k-points) on 16 vCPUs, summing to 60 min.", "BoltzTraP2, band interpolation and Boltzmann transport, 4 runs (24 atoms): from 5 s (10 bands, 95 irreducible k-points) to 14 s (12 bands, 1,720 irreducible k-points) on 4 vCPUs, summing to 32 s.", "BoltzTraP2, band interpolation and Boltzmann transport, 2 runs (24 atoms, 12 bands): 75 s (4,928 irreducible k-points) and 16 min (14,840 irreducible k-points) on 32 vCPUs.", "Together these used 25 vCPU-hours."]}}